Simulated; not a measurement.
{"formula": "Y3Co4B4N3", "space_group": "I4/mmm", "property": "surface energy and work function", "of": {"face": "(1 0 3)", "termination": "half a plane of Y, with Y at 0.32 Å and Co at 0.62 Å beneath it as cut"}, "method": {"name": "r²SCAN on a slab", "program": "dft", "known_error": "In our r²SCAN tests, work functions were 0.2 eV too low on average and up to 0.7 (37 faces of 16 crystals), and five elements' mean surface energies within 21% of measurement; compounds' are untested."}, "notes": ["The slab has no spin, so any moment that Co would take up at the face is left out.", "The surface stress is rough: in our test on one face of a metal, it went from 0.8 to 1.9 N/m with the mesh and the thickness.", "The cut leaves half of one plane on each side, and a face that ends in a whole plane can have very different values.", "The slab is bare and stoichiometric. A learned potential (PET-OMat) chose its cut and starting positions, from which r²SCAN relaxed it. A reconstruction may have been missed, and no other thickness was tried."], "values": {"surface_energy_J_per_m2": 2.76, "work_function_eV": 2.99, "tensile_surface_stress_averaged_over_directions_N_per_m": 2.0, "outer_atoms_move_out_from_slab_middle_A": {"Y": -0.16}}, "structure": {"cell": {"a": 3.466, "c": 25.137}, "sites": [["Y", "2a", 0, 0, 0], ["Y", "4e", 0, 0, 0.3001], ["Co", "8g", 0, 0.5, 0.1017], ["B", "4e", 0, 0, 0.1457], ["B", "4e", 0, 0, 0.4405], ["N", "2b", 0, 0, 0.5], ["N", "4e", 0, 0, 0.2061]], "relaxed_in": "r²SCAN", "starting_structure": "a calculated one, made by putting other elements into a structure from the Materials Project or the Crystallography Open Database and relaxing it with the learned potential PET-OMat", "slab": {"atoms": 112, "thickness_A": 12.8, "surface_cell": {"a": 6.93, "b": 13.71, "gamma": 97.3}}}, "ground_state": {"method": "r²SCAN", "program": "dft", "energy_above_hull_meV_per_atom": 34, "magnetic_order": "none"}, "notes_on_the_results": {"notes": ["The cut breaks 21.2 Y–Co (3.02 to 3.09 Å), 12.7 Y–N (2.45 to 2.46 Å), 12.7 Y–Y (3.47 to 3.51 Å), 8.5 Co–B (2.03 to 2.06 Å) and 8.5 Co–Co (2.45 Å) bonds per nm², besides 21.2 Y–B (2.80 to 3.53 Å) contacts, for the two new faces together.", "Another cut of this face gives 2.84 J/m², as the mean of its two sides."]}, "run_times": {"this_property": ["The learned potential PET-OMat, first guess at the structure, which DFT may not use (14 atoms): 7 s on 4 vCPUs (AMD EPYC).", "The learned potential PET-OMat, screening and relaxations of candidate slabs, 4 runs: from 2.1 min (at most 200 atoms, 1 face) to 4.6 min (at most 112 atoms, 13 faces) on 16 vCPUs, summing to 13 min.", "r²SCAN relaxation in a fixed cell, 5 runs (cell with vacuum): from 13 s (14 atoms, 121 k-points, 5 steps) to 6.2 min (112 atoms, 18 k-points, 7 steps) on 16 vCPUs (Intel Xeon), summing to 15 min.", "r²SCAN single point (14 atoms, 256 k-points, cell with vacuum): 26 s on 4 vCPUs (Intel Xeon).", "r²SCAN single point, 9 runs: from 33 s (14 atoms, 1,536 k-points) to 9.3 min (112 atoms, 32 k-points, cell with vacuum) on 16 vCPUs (Intel Xeon), summing to 26 min.", "Together these used 15 vCPU-hours.", "These runs were for 5 cuts of its faces together."]}}